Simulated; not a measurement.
{"formula": "Rb6AuBr3Cl2", "space_group": "C2/m", "property": "spin–orbit splittings at the band edges", "method": {"name": "r²SCAN with spin–orbit coupling", "program": "dft", "known_error": "In our tests on 11 semiconductors with no atom heavier than tellurium, r²SCAN's split-off energies were typically 5% under the measured ones (in Carrier and Wei, arXiv:cond-mat/0403409), while its gaps are usually too narrow, and its spin splittings have had only one test against measurement (Sakano et al., arXiv:1205.3005)."}, "notes": ["The bands, and so the gap, were made self-consistent with spin–orbit coupling, with no atom moved.", "The crystal has an inversion, which with time reversal keeps every level twofold, so no band's spins are split.", "The ground state's gap with the coupling is from another run, whose band edges were sought in another way.", "Coordinates of k are in the reciprocal axes of the conventional cell.", "The remaining notes are on the crystal's structure and ground state.", "In our tests on compounds of Rh, Ir, Pd, Pt or Au with oxygen or a halogen, the gap in r²SCAN+rVV10 was typically 30 to 50% narrower than HSE06's, which may itself be too wide."], "structure": {"cell": {"a": 20.789, "b": 4.762, "c": 9.562, "beta": 103.18}, "sites": [["Rb", "4i", 0.1679, 0, 0.0929], ["Rb", "4i", 0.1693, 0, 0.5768], ["Rb", "4i", 0.4961, 0, 0.7462], ["Au", "2a", 0, 0, 0], ["Br", "2c", 0, 0, 0.5], ["Br", "4i", 0.335, 0, 0.1676], ["Cl", "4i", 0.3322, 0, 0.6647]], "relaxed_in": "r²SCAN+rVV10", "starting_structure": "a calculated one from the Alexandria database"}, "values": {"r²SCAN_gap_without_the_coupling_eV": 3.86, "r²SCAN_gap_with_the_coupling_eV": 3.77, "valence_top_at": "zone-boundary point k = (0.5, 0.5, −0.5)", "conduction_bottom_at": "zone-boundary point k = (0.5, 0.5, −0.5)", "valence_spin_splitting_meV": 0, "valence_spin_splitting_coefficient_α_eV_Å": 0, "conduction_spin_splitting_meV": 0, "conduction_spin_splitting_coefficient_α_eV_Å": 0}, "ground_state": {"method": "r²SCAN+rVV10", "program": "dft", "energy_above_hull_meV_per_atom": 27, "magnetic_order": "none"}, "notes_on_the_results": {"notes": ["Without the coupling, neither edge is a threefold level that lies clear of the other bands, so no split-off energy is given."]}, "run_times": {"this_property": ["r²SCAN single point, 2 runs (12 atoms): 9 s (25 k-points) and 20 s (96 k-points) on 4 vCPUs (Intel Xeon).", "r²SCAN single point with band energies, 2 runs (12 atoms, 25 k-points): 10 s (bands at 41 k-points) and 11 s (bands at 74 k-points) on 16 vCPUs (Intel Xeon).", "r²SCAN single point with band energies, 2 runs (12 atoms, 25 k-points): 13 s (bands at 9 k-points) and 21 s (bands at 30 k-points) on 4 vCPUs (Intel Xeon).", "r²SCAN+SOC single point with band energies (12 atoms, 25 k-points, with a search for the band edges over many further k-points): 16 s on 16 vCPUs (Intel Xeon).", "Together these used 14 vCPU-minutes."]}}